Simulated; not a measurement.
{"formula": "Na2DyWO4(PO4)", "space_group": "Ibca", "property": "band gap under pressure", "method": {"name": "r²SCAN, from cells of slightly less and more volume with the shape and atoms relaxed, at 0 K", "program": "our DFT code", "known_error": "In our tests of r²SCAN on nine mostly stiff crystals without moments, the gap's dE/d ln V was on average 1.0 eV from the measured one and its dE/dP 7 meV per GPa, though a soft crystal's error per GPa can be many times that; none of those tests used our PAW files with 4f in the core."}, "notes": ["The slopes leave out spin–orbit coupling, which can change them.", "The remaining notes are on the crystal's structure and ground state.", "Dy is calculated as trivalent, with its 4f electrons held in the core, so their moment and levels are left out. Its PAW file is pslibrary's, regenerated with an added f projector that was set by agreement with VASP.", "The gap in r²SCAN is usually too narrow, but the 4f levels that are left out, above all Pr's and Tb's, can really lie inside a wide gap, and make the real one narrower still.", "The ground state's values with spin–orbit coupling are our DFT code's without it, plus the changes that VASP finds in r²SCAN, since our DFT code can't add it with our PAW files that hold 4f electrons in the core."], "caution": "Some of these results are doubtful; see the notes after them.", "values": {"gap_slope_with_pressure_meV_per_GPa": null, "gap_slope_with_log_volume_eV": null, "least_direct_gap_slope_with_log_volume_eV": null, "hydrostatic_bulk_modulus_GPa": 64.9}, "structure": {"cell": {"a": 6.885, "b": 12.09, "c": 17.962}, "sites": [["Na", "16f", 0.0068, 0.0512, 0.1544], ["Dy", "8d", 0.25, 0.3212, 0], ["W", "8e", 0, 0.25, 0.3215], ["P", "8d", 0.25, 0.0684, 0], ["O", "16f", 0.0393, 0.1295, 0.7677], ["O", "16f", 0.0749, 0.1476, 0.0071], ["O", "16f", 0.21, 0.227, 0.3784], ["O", "16f", 0.2393, 0.0074, 0.5684]], "relaxed_in": "r²SCAN", "starting_structure": "a calculated one from the Materials Project"}, "ground_state": {"method": "r²SCAN", "program": "our DFT code", "energy_above_hull_meV_per_atom": 24, "band_gap_eV": 5.38, "band_gap_with_spin_orbit_eV": 5.34, "magnetic_order_without_4f_moments": "none"}, "notes_on_the_results": {"notes": ["With 2% less and more volume (steps of 0.02 in ln V), and the shape and atoms relaxed, the pressure changes by +1.37 and −1.23 GPa, which is a bulk modulus of 64.9 GPa. Each 1% of volume changes a by 0.31%, b by 0.25% and c by 0.44%.", "The r²SCAN gap changes by +3 meV when squeezed and by −28 meV when stretched. Those make no single slope. The squeezed side alone gives a dE/d ln V of −0.17 eV and the stretched side −1.39, and neither counts as a result.", "The least direct gap changes by +11 meV when squeezed and by −32 meV when stretched. Those make no single slope. The squeezed side alone gives a dE/d ln V of −0.53 eV and the stretched side −1.59, and neither counts as a result.", "Its elastic constants didn't settle whether the structure is mechanically stable, and these results are for it with its symmetry kept."]}, "run_times": {"this_property": ["Our DFT code, r²SCAN relaxation in a fixed cell, 6 runs (52 atoms, 72 k-points): from 38 s (1 step) to 1.9 min (6 steps) on 16 vCPUs (Intel Xeon), summing to 7.4 min.", "Our DFT code, r²SCAN single point with band energies, 3 runs (52 atoms, 16 k-points, bands at 40 k-points): 33 to 44 s each on 16 vCPUs (Intel Xeon), summing to 1.9 min.", "Together these used 2.5 vCPU-hours."]}}